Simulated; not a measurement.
{"subject": "AlAs with Si on 3.12% of the Al sites (6.8×10²⁰ cm⁻³)", "series": ["Dopants on 3.12% of the Al sites of AlAs (6.8×10²⁰ cm⁻³)", "Si on Al in AlAs"], "host": {"name": "AlAs", "space_group": "F-43m", "conventional_vectors_ang": {"a": [5.679, 0.0, 0.0], "b": [0.0, 0.0, 5.679], "c": [0.0, -5.679, 0.0]}, "about": "Its lattice was relaxed beforehand in our DFT code, with r²SCAN.", "conduction_edge_at": "X", "valence_edge_at": "Γ"}, "cell": {"about": "One neutral dopant in a periodic cell with the undoped lattice, so the dopants form an ordered array, all of them substitutional, with no pairs, clusters or compensating defects. It doesn't show whether so much can be dissolved, or how much of it would be active in a real sample. In particular, one neutral dopant can't form a negative DX centre by taking another's electron.", "formula": "Al31As32Si", "nearest_dopants_apart_ang": 11.4, "vectors_ang": [[11.357, 0.0, 0.0], [0.0, 11.357, 0.0], [0.0, 0.0, 11.357]]}, "structure": {"method": "r²SCAN in VASP 6.6.1 (our patched build), on a k-mesh of 3×3×3, through Γ, with our own optimiser. PBEsol first relaxed 6 starts with no symmetry in a cell of 64 atoms: the dopant on its site, with its neighbours moved out or in, with a bond broken in either of two ways, and shaken. r²SCAN then relaxed the lowest few there, each with the symmetry that it nearly had, and the best once more with no symmetry and a bond stretched. A form with less symmetry is taken only if it's lower by about 0.03 eV. In r²SCAN, a dopant whose valence differs from the replaced atom's began with a moment, and unless one is given lost it, or was lower without it. A hybrid's own relaxation, which wasn't run, might trap a carrier that this leaves free.", "site": "Al site, beside 4 As", "point_group": "-43m", "keeps_the_site's_symmetry": true, "dopant's_move_ang": 0.0, "bonds_ang": ["As 2.413", "As 2.413", "As 2.413", "As 2.413"], "the_replaced_atom's_bonds_ang": ["As 2.459", "As 2.459", "As 2.459", "As 2.459"], "atoms_near_the_dopant_ang": ["Si 0.000 0.000 0.000", "As 1.393 -1.393 -1.393", "As 1.393 1.393 1.393", "As -1.393 -1.393 1.393", "As -1.393 1.393 -1.393", "Al -0.022 2.840 2.840", "Al 0.022 2.840 -2.840", "Al 0.022 -2.840 2.840", "Al -0.022 -2.840 -2.840", "Al 2.840 -0.022 2.840", "Al 2.840 0.022 -2.840", "Al 2.840 2.840 -0.022", "Al 2.840 -2.840 0.022", "Al -2.840 0.022 2.840", "Al -2.840 -0.022 -2.840", "Al -2.840 2.840 0.022", "Al -2.840 -2.840 -0.022"]}, "lattice_strain": {"method": "r²SCAN in VASP 6.6.1 (our patched build): the doped cell's stress, less the undoped cell's and corrected for the plane waves' cutoff and the forces left on its atoms, over the host's stiffness. This is the strain that would free the cell, to first order, averaged over the dopant's orientations. It includes the free carriers' own effect. The bands below are at the undoped lattice, and the gap's further change is the undoped host's under this strain, in r²SCAN.", "known_error": "Against measured lattices, for 17 dopants in Si, Ge, diamond, GaAs, GaSb and two oxides, the median error in the strain over the dopants' density was 0.25 Å³, or 9%, with every sign right, which passed our check. In those oxides, Nb's in SrTiO₃ was 1% too large, and Sn's in In₂O₃ 37% too small. It has no layered host.", "mean_linear_strain_percent": -0.12, "linear_strain_over_the_dopants'_density_ang3": -1.75, "gap's_further_change_eV": -0.005}, "bands": {"method": "Each method is a self-consistent run in VASP 6.6.1 (our patched build) on the structure above, with a Gaussian smearing of 0.08 eV and no spin–orbit coupling. Our own script unfolds its orbitals by projecting them on the host's Bloch states. A doped cell's band edge is where most of the weight of the host's edge state has gone, so the dopant's own states may lie in the gap beyond it. Where the dopant splits degenerate states, an edge or valley is the mean of those that fold onto one k-point of the cell. Changes are from the same cell with no dopant, and an edge's own shift is against the mean potential at the cores of the host's atoms beyond the dopant's neighbours. A share on an atom is that of the weight within all the atoms' spheres. Carriers count as free where over half of their orbital (or 35%, if that gives a whole number of them) lies on the host's few states nearest the edge, or nearly all on its nearest dozen, and the edge itself holds some. Two filled orbitals that share one such state evenly count as one. The plane waves reach 330 eV, with the PAW files Al_GW, As_GW and Si_GW. The undoped host's Fermi surface for that many carriers comes from fine k-meshes of its primitive cell, in the same method, at 0 K, and gives the rigid bands' values. The unfolded band's shift and slope at 2 pairs of k-points then give the values with the dopant, and those with the same carriers in a uniform background in its place. Those points lie away from the array's Bragg planes, on HSE06's surface for the nearest of 0.5, 1, 2 or 3 carriers in the cell. An ordered array also slows an orbital just by mixing in the host's states that it folds nearby, as a random alloy wouldn't. So the slope is divided by that which the same mixture of up to 14 of the nearest would have in the rigid bands. The Fermi level and the edges keep the array's repulsion between those states, except among nearly level ones, whose mean is taken. The optical mass is ne²/ε₀ωp², with ωp unscreened, so a measured plasma edge lies lower by about √ε∞. It has no enhancement by phonons. None of these functionals has the carriers' dynamical screening, which narrows a real doped crystal's gap, and only the hybrid has part of their exchange.", "known_error": "The masses missed our check against measured plasma energies: for 10 pairs of host and dopant, HSE06's median error was 32%, and the meta-GGAs' 19 to 34%. In HSE06, Mo in In₂O₃ got no mass, and counts as a miss. P in Ge was within 1%, Sn in In₂O₃ about 10% too light, C in GaAs 45% too heavy, and Nb in SrTiO₃ 65% too light. Two labs' masses for Al in ZnO themselves differ by a factor of 1.8. The rise of the absorption edge, or of the Fermi level over the valence edge, missed our check: for 10 donors in oxides and GaN, HSE06's was always above the measured one, by a median of 0.24 eV, or 82%, and the meta-GGAs' by 0.23 to 0.29 eV. It had the right order in 39 of the 41 pairs of one lab's samples that differ by over 0.05 eV. The gap's narrowing by carriers missed our check: for Si in β-Ga₂O₃ and Zn in GaAs, HSE06 gave only about 12% of that inferred from measurements, and the meta-GGAs about 5%. In our tests on F in ZnO and Al in Si, a cutoff of 620 eV with finer grids moved the meta-GGAs' change of gap, Fermi level and mass by at most 1%. For Al in 54 atoms of Si, a finer k-mesh moved HSE06's by 3%, 1% and under 1%. The array's shape matters. For 147 dopants in two shapes of cell, scaled to one concentration, r²SCAN's change of gap differed by a median of 0.012 eV (28% of it), and for one in ten by over 0.04 eV, or more than its own size. Between two shapes of cell, for 120 donors and acceptors in r²SCAN, the dopant's effect on the Fermi level differed by a median of 0.006 eV (2% of its depth), and for one in ten by over 0.04 eV (9%). Its effect on the mass differed by under 4% of the mass for nine in ten.", "HSE06, a screened hybrid": {"k_mesh": "2×2×2, shifted off Γ", "spin": "It was run without spin.", "outcome": "Each dopant gives 1 free electron to the host's conduction band, or 6.8×10²⁰ cm⁻³.", "undoped_gap_eV": 2.086, "gap_change_eV": -0.033, "conduction_edge": {"shift_eV": -0.06, "weight_kept_percent": 98, "on_the_dopant_percent": 3.9}, "valence_edge": {"shift_eV": -0.027, "weight_kept_percent": 99, "on_the_dopant_percent": 0.4}, "free_electrons": {"with_the_dopant": {"fermi_level_above_the_conduction_edge_eV": 0.308, "fermi_level_above_the_valence_edge_eV": 2.361, "optical_mass_in_electron_masses": 0.423, "unscreened_plasma_energy_eV": 1.49}, "undoped_in_a_uniform_background": {"gap_change_eV": -0.037, "fermi_level_above_the_conduction_edge_eV": 0.344, "optical_mass_in_electron_masses": 0.391, "unscreened_plasma_energy_eV": 1.55}, "undoped_with_rigid_bands": {"fermi_level_above_the_conduction_edge_eV": 0.337, "optical_mass_in_electron_masses": 0.396, "unscreened_plasma_energy_eV": 1.54, "states_at_the_fermi_level_per_eV_cm3": 3.5e+21}}, "band_at_the_fermi_surface": {"slope_over_the_undoped_band's": 0.94, "at_each_pair_of_k_points": [0.91, 0.96], "with_only_the_seven_nearest_put_down_to_the_array": 0.93, "with_the_array's_own_slowing": 0.92, "weight_kept_percent": 90, "on_the_dopant_percent": 8.2, "mostly_in_its_shell": "p", "on_the_replaced_atom_when_undoped_percent": 1.8}}, "r²SCAN, a meta-GGA": {"k_mesh": "6×6×6, shifted off Γ", "spin": "It was started with a moment, and lost it.", "outcome": "Each dopant gives 1 free electron to the host's conduction band, or 6.8×10²⁰ cm⁻³.", "undoped_gap_eV": 1.807, "gap_change_eV": -0.026, "conduction_edge": {"shift_eV": -0.057, "weight_kept_percent": 98, "on_the_dopant_percent": 4.6}, "valence_edge": {"shift_eV": -0.031, "weight_kept_percent": 99, "on_the_dopant_percent": 0.3}, "free_electrons": {"with_the_dopant": {"fermi_level_above_the_conduction_edge_eV": 0.289, "fermi_level_above_the_valence_edge_eV": 2.071, "optical_mass_in_electron_masses": 0.451, "unscreened_plasma_energy_eV": 1.44}, "undoped_in_a_uniform_background": {"gap_change_eV": -0.01, "fermi_level_above_the_conduction_edge_eV": 0.33, "optical_mass_in_electron_masses": 0.407, "unscreened_plasma_energy_eV": 1.52}, "undoped_with_rigid_bands": {"fermi_level_above_the_conduction_edge_eV": 0.328, "optical_mass_in_electron_masses": 0.408, "unscreened_plasma_energy_eV": 1.52, "states_at_the_fermi_level_per_eV_cm3": 3.6e+21}, "rigid_bands'_change_with_spin_orbit_coupling": {"fermi_level's_depth_eV": 0.0, "optical_mass_percent": 0}}, "band_at_the_fermi_surface": {"slope_over_the_undoped_band's": 0.9, "at_each_pair_of_k_points": [0.86, 0.93], "with_only_the_seven_nearest_put_down_to_the_array": 0.9, "with_the_array's_own_slowing": 0.88, "weight_kept_percent": 85, "on_the_dopant_percent": 10.0, "mostly_in_its_shell": "s", "on_the_replaced_atom_when_undoped_percent": 1.8}}, "TASK, a meta-GGA made for band gaps": {"k_mesh": "6×6×6, shifted off Γ", "spin": "It was started with a moment, and lost it.", "outcome": "Each dopant gives 1 free electron to the host's conduction band, or 6.8×10²⁰ cm⁻³.", "undoped_gap_eV": 2.451, "gap_change_eV": -0.066, "conduction_edge": {"shift_eV": -0.096, "weight_kept_percent": 98, "on_the_dopant_percent": 5.3}, "valence_edge": {"shift_eV": -0.03, "weight_kept_percent": 99, "on_the_dopant_percent": 0.3}, "free_electrons": {"with_the_dopant": {"fermi_level_above_the_conduction_edge_eV": 0.305, "fermi_level_above_the_valence_edge_eV": 2.69, "optical_mass_in_electron_masses": 0.444, "unscreened_plasma_energy_eV": 1.46}, "undoped_in_a_uniform_background": {"gap_change_eV": -0.054, "fermi_level_above_the_conduction_edge_eV": 0.357, "optical_mass_in_electron_masses": 0.381, "unscreened_plasma_energy_eV": 1.57}, "undoped_with_rigid_bands": {"fermi_level_above_the_conduction_edge_eV": 0.351, "optical_mass_in_electron_masses": 0.386, "unscreened_plasma_energy_eV": 1.56, "states_at_the_fermi_level_per_eV_cm3": 3.3e+21}}, "band_at_the_fermi_surface": {"slope_over_the_undoped_band's": 0.87, "at_each_pair_of_k_points": [0.82, 0.91], "with_only_the_seven_nearest_put_down_to_the_array": 0.87, "with_the_array's_own_slowing": 0.84, "weight_kept_percent": 81, "on_the_dopant_percent": 12.0, "mostly_in_its_shell": "s", "on_the_replaced_atom_when_undoped_percent": 1.7}}, "LAK, a meta-GGA made for gaps and bonding": {"k_mesh": "6×6×6, shifted off Γ", "spin": "It was started with a moment, and lost it.", "outcome": "Each dopant gives 1 free electron to the host's conduction band, or 6.8×10²⁰ cm⁻³.", "undoped_gap_eV": 2.167, "gap_change_eV": -0.028, "conduction_edge": {"shift_eV": -0.059, "weight_kept_percent": 97, "on_the_dopant_percent": 5.2}, "valence_edge": {"shift_eV": -0.032, "weight_kept_percent": 99, "on_the_dopant_percent": 0.4}, "free_electrons": {"with_the_dopant": {"fermi_level_above_the_conduction_edge_eV": 0.253, "fermi_level_above_the_valence_edge_eV": 2.393, "optical_mass_in_electron_masses": 0.486, "unscreened_plasma_energy_eV": 1.39}, "undoped_in_a_uniform_background": {"gap_change_eV": -0.002, "fermi_level_above_the_conduction_edge_eV": 0.3, "optical_mass_in_electron_masses": 0.431, "unscreened_plasma_energy_eV": 1.48}, "undoped_with_rigid_bands": {"fermi_level_above_the_conduction_edge_eV": 0.301, "optical_mass_in_electron_masses": 0.431, "unscreened_plasma_energy_eV": 1.48, "states_at_the_fermi_level_per_eV_cm3": 3.9e+21}}, "band_at_the_fermi_surface": {"slope_over_the_undoped_band's": 0.89, "at_each_pair_of_k_points": [0.84, 0.92], "with_only_the_seven_nearest_put_down_to_the_array": 0.88, "with_the_array's_own_slowing": 0.86, "weight_kept_percent": 82, "on_the_dopant_percent": 11.0, "mostly_in_its_shell": "s", "on_the_replaced_atom_when_undoped_percent": 1.9}}, "agreement": "The methods agree on the number of free carriers. At the undoped lattice the gap narrows in HSE06, r²SCAN, TASK and LAK. Against the rigid bands', the optical mass changes by no more than 8% in HSE06, and rises in r²SCAN, TASK and LAK. That difference may be due to the correction for the array, rather than to the functionals."}, "run_times": ["PBEsol relaxation of a doped cell in VASP, 6 runs (64 atoms): 185 to 432 s each on 8 vCPUs (AMD EPYC, Intel Xeon).", "r²SCAN relaxation of a doped cell in VASP, 2 runs (64 atoms): 266 to 484 s each on 16 vCPUs (AMD EPYC, Intel Xeon).", "r²SCAN relaxation of a doped cell in VASP (64 atoms): 1,001 s on 32 vCPUs (AMD EPYC).", "r²SCAN bands of the doped cell in VASP (64 atoms): 462 s on 16 vCPUs (AMD EPYC).", "r²SCAN stress of the doped cell in VASP (64 atoms): 1,320 s on 16 vCPUs (AMD EPYC).", "r²SCAN stress of the undoped cell in VASP (64 atoms): 525 s on 16 vCPUs (AMD EPYC).", "r²SCAN bands of the doped cell in VASP (64 atoms): 759 s on 32 vCPUs (Intel Xeon).", "r²SCAN bands of the undoped cell in VASP (64 atoms): 433 s on 16 vCPUs (Intel Xeon).", "r²SCAN bands of the undoped cell with carriers in a uniform background in VASP (64 atoms): 374 s on 16 vCPUs (Intel Xeon).", "TASK bands of the doped cell in VASP (64 atoms): 525 s on 32 vCPUs (AMD EPYC).", "TASK bands of the undoped cell in VASP (64 atoms): 399 s on 16 vCPUs (Intel Xeon).", "TASK bands of the undoped cell with carriers in a uniform background in VASP (64 atoms): 516 s on 16 vCPUs (AMD EPYC).", "LAK bands of the doped cell in VASP (64 atoms): 438 s on 32 vCPUs (AMD EPYC).", "LAK bands of the undoped cell in VASP (64 atoms): 520 s on 16 vCPUs (AMD EPYC).", "LAK bands of the undoped cell with carriers in a uniform background in VASP (64 atoms): 448 s on 16 vCPUs (Intel Xeon).", "HSE06 bands of the doped cell in VASP (64 atoms): 869 s on 32 vCPUs (AMD EPYC).", "HSE06 bands of the undoped cell in VASP (64 atoms): 670 s on 32 vCPUs (AMD EPYC).", "HSE06 bands of the undoped cell with carriers in a uniform background in VASP (64 atoms): 707 s on 32 vCPUs (AMD EPYC)."]}